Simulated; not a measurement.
{"formula": "Zn2WMoO6", "space_group": "P2_1/c", "property": "magnetic ground state among collinear orders", "method": {"name": "r²SCAN+U (U = 3 eV on W and 2.7 eV on Mo)", "program": "dft", "known_error": "On oxides and halides with a U in our tests, it told rightly whether a magnet has a net moment or is an antiferromagnet in 158 of 184, missed measured ordered moments by 0.3 μB on average, and gave an order to 10 of 11 that really have none. Its competing phases and elements may have used any of our builds. Put on one zero, their energies agreed within 0.13 meV per atom in nine of ten, but about one magnetic run in fifty ended in another state."}, "notes": ["The moments are spins alone, and a site's is that within a sphere whose radius is about 0.4 of its atom's shortest bond. That holds only a third to three quarters of a 4d or 5d ion's spin.", "A label such as O3 counts that element's sites, in the structure's order.", "The values with spin–orbit coupling rest on a further run, with no atom moved and the spins started along c. All the others leave it out.", "The gap in r²SCAN+U may be too narrow, but a U on Mo or W can also open a gap in a crystal that is really a metal.", "The magnetic orders were compared without spin–orbit coupling, which is strong on W, and can change which is lowest."], "caution": "Some of these results are doubtful; see the notes after them.", "values": {"magnetic_order": "ferromagnetic", "kind_of_order_is_decided_in_this_method": true, "net_moment_μB_per_formula_unit": 4.0, "magnetisation_T": 0.43, "site_moments_μB": {"W": 0.5, "Mo": 1.74, "O3": 0.03}, "with_spin_orbit": {"sizes_of_spin_moments_μB": {"W": 0.49, "Mo": 1.74}, "net_spin_moment_μB_per_formula_unit": 3.97}, "without_it_on_the_same_k_points": {"sizes_of_spin_moments_μB": {"W": 0.5, "Mo": 1.74}, "net_spin_moment_μB_per_formula_unit": 4.0}, "list_of_orders": [{"order": "parallel spins", "energy_meV_per_magnetic_atom": 0}, {"order": "spins opposed in none of the Mo–W pairs at 3.74 Å, half at 3.88 Å and half at 6.49 Å", "energy_meV_per_magnetic_atom": 2.0}, {"order": "spins opposed in none of the Mo–W pairs at 3.74 Å, all at 3.88 Å and all at 6.49 Å", "energy_meV_per_magnetic_atom": 3.5}, {"order": "spins opposed in 1/4 of the Mo–W pairs at 3.74 Å, 1/4 at 3.88 Å and 1/4 at 6.49 Å", "energy_meV_per_magnetic_atom": 7.2}, {"order": "spins opposed in all of the Mo–W pairs at 3.74 Å, none at 3.88 Å and none at 6.49 Å (0.4 μB on W)", "energy_meV_per_magnetic_atom": 28}, {"order": "Mo opposed to W (spins opposed in all of the Mo–W pairs at 3.74 Å, all at 3.88 Å and all at 6.49 Å) (0.4 μB on W)", "energy_meV_per_magnetic_atom": 31}]}, "structure": {"cell": {"a": 5.278, "b": 5.291, "c": 9.305, "beta": 123.53}, "sites": [["Zn", "4e", 0.2681, 0.0217, 0.7511], ["W", "2a", 0, 0, 0], ["Mo", "2d", 0.5, 0, 0.5], ["O", "4e", 0.0818, 0.1784, 0.424], ["O", "4e", 0.2581, 0.6581, 0.4397], ["O", "4e", 0.3588, 0.1057, 0.2403]], "relaxed_in": "r²SCAN+U (U = 3 eV on W and 2.7 eV on Mo)", "starting_structure": "a calculated one from the Alexandria database"}, "ground_state": {"method": "r²SCAN+U", "program": "dft", "energy_above_hull_meV_per_atom": 83}, "notes_on_the_results": {"notes": ["By their coarse meshes of k-points, the list's energies can be several meV off.", "This is the lowest state found from 17 collinear starts. The list's distances and energies, per W or Mo atom, are from rougher runs with fewer k-points, on the structure relaxed from parallel spins. With the two compared states relaxed and with the full k-points, the best other state of short period (spins opposed in none of the pairs at 3.74 Å, all at 3.88 Å and all at 6.49 Å) lies 3.0 meV per W or Mo atom higher. An order that turns over less often, as with two layers up and two down, or unevenly, as with one spin in four, lies closer to parallel spins, at +1.8 meV per W or Mo atom with the full k-points, but isn't counted as the best other state. The list leaves out further states, from +13.7 up.", "The electrons with a U may settle in several states, and this is the lowest that a search found in this cell."]}}